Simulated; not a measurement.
{"formula": "NbC", "space_group": "Fm-3m", "property": "relaxed structure and ground state", "method": {"name": "BLYP", "program": "dft", "in_general": "The crystal is relaxed with density functional theory in a plane-wave PAW code, using BLYP, a GGA functional, with spin. DFT starts from a learned potential's guess (PET-MAD or PET-OMat) where that lies near the starting structure, and from the starting structure too where the guess goes far. A few collinear magnetic orders are tried wherever a moment survives, and the relaxation keeps the starting symmetry unless such an order lowers it. All this is at 0 K, for perfectly ordered crystals, without zero-point energy, spin–orbit coupling, a Hubbard U or long-range dispersion forces."}, "structure": {"cell": {"a": 4.539}, "sites": [["Nb", "4a", 0, 0, 0], ["C", "4b", 0.5, 0.5, 0.5]], "relaxed_in": "BLYP", "starting_structure": "a measured one from the Crystallography Open Database", "before_relaxation": {"space_group": "Fm-3m", "cell": {"a": 4.469}, "sites": [["Nb", "4a", 0, 0, 0], ["C", "4b", 0.5, 0.5, 0.5]]}}, "values": {"volume_Å3_per_atom": 11.69, "density_g_per_cm3": 7.45, "formation_energy_eV_per_atom": -0.47, "band_gap_eV": 0.0, "magnetic_order": "none"}, "measured": ["Measured at an unlisted temperature: a = 4.469 Å (Wyckoff, Crystal Structures, volume 1, 1963; COD 9008682). The relaxed volume is 4.8% larger."], "notes_on_the_results": {"notes": ["Relaxed NbC: space group Fm-3m, 2 atoms in the primitive cell, 11.69 Å³ per atom, 7.45 g/cm³", "Neighbours: Nb has 6 C at 2.27 Å and 12 Nb at 3.21 Å [NbC₆ octahedron]. C has 6 Nb at 2.27 Å.", "Formation energy: −0.470 eV per atom, from bcc Nb (space group Im-3m) and graphite (space group P6_3/mmc).", "Magnetism: no moments. No lower state came from starting with parallel spins.", "Band gap (BLYP): none, so it is a metal. The density of states at the Fermi level, averaged over about 0.1 eV, is 0.39 per eV per atom."]}, "run_times": {"this_calculation": ["BLYP single point, 4 runs (2 atoms): from 1 s (13×13×13 k-mesh, light settings) to 4 s (13×13×13 k-mesh, spin-polarised, light settings) on 4 vCPUs, summing to 9 s.", "BLYP relaxation, 2 runs (2 atoms): 5 s (21×21×21 k-mesh, 4 steps) and 13 s (16×16×16 k-mesh, 5 steps) on 4 vCPUs.", "BLYP single point with band energies (2 atoms, 12×12×12 k-mesh, bands at 256 k-points): 4 s on 4 vCPUs (Intel Xeon).", "Together these used 2.1 vCPU-minutes."]}}